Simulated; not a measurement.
{"formula": "Li2OsO4", "space_group": "P-1", "property": "relaxed structure and formation energy", "method": {"name": "r²SCAN", "program": "dft", "known_error": "On oxides and halides in our tests, it missed measured formation enthalpies by 0.07 eV per atom and volumes by 1% on average. Its competing phases and elements may have used any of our builds. Put on one zero, their energies agreed within 0.13 meV per atom in nine of ten, but about one magnetic run in fifty ended in another state."}, "notes": ["A learned potential took the relaxation's first steps, and DFT finished it. No distortion of lower symmetry was looked for, except any that an order of spins or orbitals brings, so the crystal may be unstable against one.", "The values with spin–orbit coupling rest on a further run, with no atom moved and the spins started along c. All the others leave it out.", "The hull is built from a list of measured and predicted phases of these elements, in the same method. Most of those were relaxed by a learned potential and then loosely by DFT, which in a few left the potential's cell as it was.", "In our tests the cohesive energies of 22 transition metals missed by 0.4 eV per atom on average, and a compound carries its elements' errors in proportion.", "A label such as Li1 counts that element's sites, in the structure's order.", "The formation energy is relative to bcc Li, hcp Os and O₂ molecules.", "Its gap is called direct or indirect in the zone of the magnetic cell, which is twice as large as the crystal's primitive cell and folds its bands.", "The magnetic orders were compared without spin–orbit coupling, which is strong on Os, and can change which is lowest.", "r²SCAN can choose the wrong magnetic order, or give one to a crystal that really has none."], "caution": "Some of these results are doubtful; see the notes after them.", "structure": {"cell": {"a": 5.203, "b": 5.383, "c": 5.765, "alpha": 114.76, "beta": 90.44, "gamma": 92.41}, "sites": [["Li", "2i", 0.1969, 0.0898, 0.1764], ["Li", "2i", 0.2878, 0.8381, 0.5069], ["Os", "2i", 0.2452, 0.4749, 0.8401], ["O", "2i", 0.0814, 0.7173, 0.1987], ["O", "2i", 0.1525, 0.7626, 0.7802], ["O", "2i", 0.3448, 0.2238, 0.5341], ["O", "2i", 0.4053, 0.3257, 0.0492]], "relaxed_in": "r²SCAN", "before_relaxation": {"source": "a calculated one, made by putting other elements into a structure from the Materials Project or the Crystallography Open Database and relaxing it with the learned potential PET-OMat", "space_group": "C2/c", "cell": {"a": 9.764, "b": 5.825, "c": 5.306, "beta": 91.02}, "sites": [["Li", "8f", 0.1869, 0.1516, 0.2839], ["Os", "4e", 0, 0.651, 0.25], ["O", "8f", 0.0972, 0.3931, 0.0743], ["O", "8f", 0.1361, 0.1518, 0.6477]]}}, "values": {"formation_energy_eV_per_atom": -1.629, "energy_above_hull_meV_per_atom": 8, "cohesive_energy_eV_per_atom": 4.86, "band_gap_eV": 0.71, "gap_is_direct": false, "least_direct_gap_eV": 0.75, "density_g_per_cm3": 6.08, "volume_Å3_per_atom": 10.46, "magnetic_order": "antiferromagnetic", "kind_of_order_is_decided_in_this_method": true, "net_moment_μB_per_formula_unit": 0.0, "formation_energy_with_spin_orbit_eV_per_atom": -1.632, "band_gap_with_spin_orbit_eV": 0.65, "dimensions_of_bonding": 3, "is_polar": false, "nearest_neighbours_Å": {"Os–O": 1.81, "Li–O": 1.92}, "neighbours": {"Li1": "5 O at 1.99 to 2.23 Å [LiO₅ square pyramid]", "Li2": "4 O (2 at 1.92, 1 at 1.95 and 1 at 2.02 Å) [LiO₄, with angles of 91 to 123°]", "Os": "6 O at 1.81 to 2.14 Å [OsO₆ octahedron, uneven bonds, angles 74 to 105°]", "O1": "2 Os at 1.91 and 2.14 Å and 2 Li at 1.92 and 2.12 Å", "O2 and O3": "1 Os at 1.81 Å and 3 Li at 1.92 to 2.23 Å", "O4": "2 Os at 1.91 and 2.03 Å and 1 Li at 2.00 Å"}, "shortest_distances_of_other_pairs_Å": {"Li–Li": 2.72, "Li–Os": 3.08, "Os–Os": 3.11}, "lowest_mixture_of_other_formulas": [{"formula": "Li5OsO6", "space_group": "C2/m", "share_of_atoms": 0.571, "formation_energy_eV_per_atom": -1.854, "structure_is_from": "the Materials Project"}, {"formula": "LiOs2O6", "space_group": "P321", "share_of_atoms": 0.429, "formation_energy_eV_per_atom": -1.347, "structure_is_from": "Alexandria"}], "energy_above_that_mixture_meV_per_atom": 8}, "notes_on_the_results": {"notes": ["The crystal's relaxation began in space group C2/c with 14 atoms in the primitive cell, and didn't keep that symmetry.", "Through its 5 O, Li1 shares edges with 2 Li and 1 Os, and corners with 3 Li (Li–O–Li 103 to 118°) and 5 Os. Through its 4 O, Li2 shares edges with 2 Li, and corners with 3 Li (Li–O–Li 103 to 118°) and 5 Os. Through its 6 O, Os shares edges with 1 Li and 2 Os, and corners with 10 Li.", "Another structure of this formula, one from Alexandria in space group C2/m, lies 37 meV per atom above the crystal.", "Without a U, the gap in r²SCAN of a compound with moments on an open d shell can be several times too narrow."]}, "run_times": {"relaxation_and_ground_state": ["The learned potential PET-MAD, first guess at the structure, which DFT may not use (14 atoms): 12 s on 4 vCPUs (AMD EPYC).", "r²SCAN single point, 14 runs (spin-polarised): from 3 s (14 atoms, 64 k-points) to 27 s (28 atoms, 144 k-points) on 16 vCPUs, summing to 2.4 min.", "r²SCAN single point, 8 runs (light settings): from 5 s (14 atoms, 96 k-points) to 28 s (14 atoms, 128 k-points, spin-polarised) on 4 vCPUs, summing to 94 s.", "r²SCAN single point (56 atoms, 24 k-points, spin-polarised, light settings): 3 s on one H100 GPU.", "r²SCAN relaxation, 7 runs: from 6 s (14 atoms, 120 k-points, 10 steps) to 68 s (28 atoms, 80 k-points, spin-polarised, 14 steps) on 16 vCPUs (AMD EPYC), summing to 3.1 min.", "r²SCAN relaxation, 2 runs (spin-polarised): 4 s (14 atoms, 120 k-points, 8 steps) and 6 s (28 atoms, 75 k-points, 13 steps) on one H100 GPU.", "r²SCAN single point with band energies, 3 runs (28 atoms, spin-polarised): from 11 s (60 k-points, bands at 14 k-points) to 41 s (144 k-points, bands at 266 k-points) on 16 vCPUs (AMD EPYC), summing to 78 s.", "r²SCAN+SOC single point with band energies (28 atoms, 60 k-points, bands at 14 k-points): 2.1 min on 16 vCPUs (AMD EPYC).", "Together these used 2.5 vCPU-hours and 13 s of an H100."]}}